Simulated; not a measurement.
{"formula": "V4GaGeN2", "space_group": "P-6m2", "property": "optical response and colour of a metal", "method": {"name": "r²SCAN", "program": "dft", "known_error": "In our tests on 21 metals, its reflectance near 633 nm missed the measured one by 4 percentage points in the median, but by 19 to 28 in copper, TiN and AuAl₂, and in an earlier test by 38 in VN."}, "notes": ["The spectrum is that of independent particles, without local fields or spin–orbit coupling. The free electrons' damping isn't calculated, but taken as 0.1 eV. The transitions between bands are smeared by 0.1 eV, and their lifetimes, which would smooth peaks and dips, are left out.", "A reflectance is a flat surface's at normal incidence, and the colour is that of its mirror reflection in daylight. They and ε are means over polarisations. The film is free-standing and has that mean ε, and the sunlight is AM1.5G. The sphere is far smaller than the wavelength, and a value for a range is a mean over photon energy.", "These are the figures of the magnetic order that is given, and can change much with that order. The plasma energy and colour can be far off if the moments are false.", "The lowest plasmon is taken as the first energy at which ε₁ rises through zero with an ε₂ under 2, or under 5 if that zero is sharp. The strongest peak of energy loss can lie far higher. Over 8 eV ε₁ often grazes zero, so the plasmon can be many eV wide, and another zero could have counted. Its energy hasn't been tested against measurement.", "The remaining notes are on the crystal's structure and ground state.", "r²SCAN can give a metal moments that are too large, or that the real one lacks, and can choose the wrong order."], "structure": {"cell": {"a": 2.967, "c": 12.403}, "sites": [["V", "2g", 0, 0, 0.3371], ["V", "2h", "1/3", "2/3", 0.1684], ["Ga", "1a", 0, 0, 0], ["Ge", "1d", "1/3", "2/3", 0.5], ["N", "2i", "2/3", "1/3", 0.2525]], "relaxed_in": "r²SCAN", "starting_structure": "a calculated one from the Open Quantum Materials Database"}, "values": {"unscreened_plasma_energy_of_free_electrons_eV": 3.89, "least_unscreened_plasma_energy_over_polarisations_eV": 2.62, "polarisation_of_plasmon_and_onset": "across c", "lowest_plasmon_eV": 16.83, "interband_onset_eV": null, "reflectance_percent": {"450 nm": 47, "550 nm": 49, "633 nm": 49, "650 nm": 51}, "permittivity_at_633_nm": {"ε1": -0.5, "ε2": 15}, "interband_ε2": {"0.5 eV": 69, "0.75 eV": 67, "1 eV": 48, "1.25 eV": 39, "1.5 eV": 24, "2 eV": 15, "3 eV": 13, "5 eV": 13}, "plasmonic_quality_−ε1/ε2_at_633_nm": 0.03, "colour_CIELAB": {"L*": 75, "a*": -1, "b*": 1, "C*": 1}, "sunlight_absorbed_by_an_opaque_piece_percent": 41, "daylight_through_a_10_nm_film_percent": 28, "width_of_hyperbolic_range_eV": 0.0, "absorption_of_a_small_sphere_in_water_um2_per_um3": {"400 to 700 nm": 16, "700 to 1350 nm": 5.0}, "mean_interband_ε2_from_800_to_2500_nm": 49}, "ground_state": {"method": "r²SCAN", "program": "dft", "energy_above_hull_meV_per_atom": 45, "magnetic_order": "ferrimagnetic"}, "notes_on_the_results": {"notes": ["The free electrons' plasma energy is 3.89 eV (4.4 across c and 2.6 along c). The plasmon is given for light polarised across c, where the crystal conducts best. That polarisation's ε₁ first rises through zero at 1.93 eV, but with an ε₂ of 13 that is too damped to count as a plasmon. The lowest zero that is sharp, or has little loss, is the plasmon at 16.83 eV.", "Up to 8 eV, the mean ε₂ of the transitions between bands has a local peak of 68 at 0.6 eV. For light polarised across c, the ε₂ of the transitions between bands is already over 1 at 0.3 eV, the lowest energy that is looked at, so no onset is given. A clear window, in which it stays under 1 just above the plasmon, is looked for only where the plasmon lies under 5 eV.", "At 633 nm, by axis, ε is 0.64 + 13i across c and −2.8 + 19i along c. Depending on the polarisation, it reflects 46% across c and 56% along c, a contrast of 10 points.", "The absorption of a small sphere of it in water has no strong, clear peak between 0.5 and 5 eV, but rises to 34 μm² per μm³ by 5 eV. The sphere's plasmon needs ε₁ near −3.5 and a small ε₂.", "From 2.29 eV to 3.27 eV, ε₁ is negative for one polarisation and positive for another, and that is the widest of several such stretches. But to count as hyperbolic it has to be larger in size than ε₂ in both, and no such range is 0.05 eV wide. Within that stretch it comes nearest at 2.71 eV, where ε is 3.4 + 13i across c and −3.9 + 16i along c."]}, "run_times": {"this_property": ["r²SCAN single point with independent-particle optics (8 atoms, 1,156 k-points, 98 bands, k·p interpolation between the k-points, spin-polarised): 2.9 min on 4 vCPUs (AMD EPYC)."]}}